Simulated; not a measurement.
{"formula": "Ag2SnSe2", "space_group": "C2/c", "property": "plasma frequency and Fermi velocity", "method": {"name": "r²SCAN+rVV10", "program": "The DFT code and BoltzTraP2 26.3.1", "known_error": "In our tests on 28 metals, its plasma frequencies missed the measured ones by 13% in the median and were mostly too high, most of all in the magnets Fe and FeSn, at 1.7 and 2.6 times the measured."}, "notes": ["BoltzTraP2 interpolated the bands from 13710 irreducible k-points. The sums over the Fermi surface are at 300 K, without spin–orbit coupling. The plasma frequency is Drude's, unscreened. All electrons are taken to have one mean free path λ, which isn't calculated. Correlations that make electrons heavier are left out.", "The remaining notes are on the crystal's structure and ground state.", "r²SCAN+rVV10 puts Cu's and Ag's filled d levels too high, so such a compound's gap is typically 0.6 to 1.1 eV too narrow, and can close."], "caution": "Some of these results are doubtful; see the notes after them.", "values": {"plasma_frequency_eV": 0.55, "rms_fermi_velocity_1e5_m_per_s": 3.54, "resistivity_times_mean_free_path_1e-16_ohm_m2": 602, "lowest_plasma_frequency_eV": 0.41, "highest_plasma_frequency_eV": 0.69, "resistivity_times_mean_free_path_along_best_axis_1e-16_ohm_m2": 415, "resistivity_times_mean_free_path_along_worst_axis_1e-16_ohm_m2": 944}, "structure": {"cell": {"a": 8.434, "b": 12.819, "c": 5.912, "beta": 130.03}, "sites": [["Ag", "8f", 0.1839, 0.0373, 0.0605], ["Sn", "4e", 0, 0.3623, 0.25], ["Se", "4e", 0, 0.1395, 0.25], ["Se", "4e", 0, 0.6464, 0.25]], "relaxed_in": "r²SCAN+rVV10", "starting_structure": "a calculated one from the Alexandria database"}, "ground_state": {"method": "r²SCAN+rVV10", "program": "dft", "energy_above_hull_meV_per_atom": 164, "magnetic_order": "none"}, "notes_on_the_results": {"notes": ["The plasma frequency is 0.69 eV at 2° from c, 0.53 at 2° from the normal to the bc plane and 0.41 along b, with a root mean square of 0.55. On their own k-mesh, these sums have 0.023 states per eV and atom at the Fermi level.", "The resistivity times λ is 415 × 10⁻¹⁶ Ω m² along c, 659 normal to the bc plane and 944 along b, with a harmonic mean of 602.", "In this method it has few carriers, whose number rests on a slight overlap of the bands, so these figures are only rough."]}, "run_times": {"this_property": ["r²SCAN+rVV10 single point with band energies, 25 runs (10 atoms, 200 k-points): from 9 s (bands at 93 k-points) to 79 s (bands at 1,222 k-points) on 16 vCPUs, summing to 15 min.", "BoltzTraP2, band interpolation and Boltzmann transport, 4 runs (10 atoms, 4 bands): from 2 s (93 irreducible k-points) to 13 s (1,880 irreducible k-points) on 4 vCPUs (Intel Xeon), summing to 20 s.", "BoltzTraP2, band interpolation and Boltzmann transport, 2 runs (10 atoms, 4 bands): 61 s (4,888 irreducible k-points) and 6.1 min (13,710 irreducible k-points) on 32 vCPUs.", "Together these used 7.8 vCPU-hours."]}}